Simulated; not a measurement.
{"formula": "Ba6Y2Ti4O17", "space_group": "P6_3/mmc", "property": "band gap under pressure", "method": {"name": "r²SCAN, from cells of slightly less and more volume with the shape and atoms relaxed, at 0 K", "program": "dft", "known_error": "In our tests of r²SCAN on nine mostly stiff crystals without moments, the gap's dE/d ln V was on average 1.0 eV from the measured one and its dE/dP 7 meV per GPa, though a soft crystal's error per GPa can be many times that."}, "notes": ["The remaining notes are on the crystal's structure and ground state.", "In a wide-gap oxide of Ti, V, Nb, Ta, Mo or W, the gap in r²SCAN is typically 0 to 15% below the measured edge of absorption, by our tests."], "structure": {"cell": {"a": 5.934, "c": 29.719}, "sites": [["Ba", "2a", 0, 0, 0], ["Ba", "2b", 0, 0, 0.25], ["Ba", "4f", "1/3", "2/3", 0.0897], ["Ba", "4f", "1/3", "2/3", 0.6843], ["Y", "4e", 0, 0, 0.1268], ["Ti", "4f", "1/3", "2/3", 0.2039], ["Ti", "4f", "1/3", "2/3", 0.5543], ["O", "4f", "1/3", "2/3", 0.005], ["O", "6h", 0.4819, 0.9638, 0.25], ["O", "12k", 0.1681, 0.3362, 0.5772], ["O", "12k", 0.1757, 0.3514, 0.1698]], "relaxed_in": "r²SCAN", "starting_structure": "a measured one from the Crystallography Open Database"}, "values": {"gap_slope_with_pressure_meV_per_GPa": 10.8, "gap_slope_with_log_volume_eV": -1.21, "least_direct_gap_slope_with_log_volume_eV": -1.21, "hydrostatic_bulk_modulus_GPa": 112}, "ground_state": {"method": "r²SCAN", "program": "dft", "energy_above_hull_meV_per_atom": 0, "band_gap_eV": 3.22, "magnetic_order": "none"}, "notes_on_the_results": {"notes": ["With 2% less and more volume (steps of 0.02 in ln V), and the shape and atoms relaxed, the pressure changes by +2.32 and −2.14 GPa, which is a bulk modulus of 112 GPa. Each 1% of volume changes a by 0.37% and c by 0.25%.", "The r²SCAN gap changes by +23 meV when squeezed and by −25 meV when stretched, so dE/d ln V is −1.21 eV and dE/dP is 10.8 meV per GPa.", "The gap stays direct, so the least direct gap has nearly the same slope."]}, "run_times": {"this_property": ["r²SCAN relaxation in a fixed cell, 5 runs (58 atoms, 98 k-points): from 28 s (1 step) to 95 s (7 steps) on 16 vCPUs (AMD EPYC), summing to 5.2 min.", "r²SCAN single point with band energies, 3 runs (58 atoms, 16 k-points, bands at 17 k-points): 19 to 23 s each on 16 vCPUs (AMD EPYC), summing to 64 s.", "Together these used 99 vCPU-minutes."]}}